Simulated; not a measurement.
{"reaction": "IrCl(CO)2 + H2 → IrH(CO)2 + HCl", "what": "Exchange of Cl in dicarbonylchloroiridium with H2, in the gas", "ligands": {"CO": "carbonyl"}, "about": "Each species is calculated as one uncharged molecule in vacuum, in its lowest form found, whatever its form in a real solid, liquid or vapour. Molecules are chosen to fill series, and some have never been made.", "series": ["Exchange of X in Ir(CO)2X with H2, in the gas", "Exchange of Cl in IrCl(CO)2 with a co-reactant, in the gas"], "method": {"program": "The DFT code, in Gaussian basis sets, with all electrons and scalar relativity (X2C).", "structures": "Shapes, conformers and spins were searched with the learned potential OrbMol-v2. The lowest few of each spin were then relaxed in PBE0-D3(BJ), which also gave the harmonic vibrations. That used x2c-TZVPPall on C and H, and the energies' basis on other atoms.", "energies": "Single points on those structures, each with a search for lower electronic states, in x2c-TZVPPall (quadruple zeta from K on) with added diffuse functions, and with no counterpoise correction. Open shells are unrestricted, and so is a singlet where that lowers it. Each species has the spin that is lowest in ωB97M-V, which is the main method. ωB97M(2) is a double hybrid. Its second-order term can fail badly for a partly filled d shell, above all in the first row.", "CCSD(T)": "On restricted Hartree–Fock orbitals, in x2c-TZVPPall, plus MP2's change on going to x2c-QZVPPall with added diffuse functions. Hf to Hg instead have cc-pwCVTZ-PP and cc-pwCVQZ-PP, with core potentials. The valence is correlated, with any shells just under it, and the rest is frozen. It isn't extrapolated to a complete basis.", "thermal_terms": "An ideal gas at 1 bar, of rigid rotors with PBE0-D3(BJ)'s unscaled harmonic vibrations. The entropy of modes under about 100 cm⁻¹ is damped by Grimme's formula. Only one conformer counts, so entropies and free energies of floppy molecules are rough. All the methods share these terms, and the spin–orbit shift.", "charges_and_bond_orders": "Intrinsic charges and spin populations come from the DFT code's own form of intrinsic atomic orbitals, and bond orders are Wiberg–Mayer indices in similar orbitals.", "spin_orbit_coupling": "Its shift is that of self-consistent two-component PBE0, in a triple-zeta basis with spin–orbit core potentials on heavy atoms. A light degenerate radical has its first-order lowering instead, and a free F, Cl or Br atom has its hydride's shift plus that lowering (an atom's from the DFT code's built-in PBE atom)."}, "check_against_measurements": "This reaction counts as unchecked, as the check had too few cases like it. On 30 measured exchange enthalpies (nearly all the mean, per ligand, of replacing all of a centre's halides, methyls or hydrides with HF or water), ωB97M-V is off by a mean of 5 kJ/mol (11%), and passes the marks that were set beforehand.", "check_of_the_search": "Of 139 random reactions that were searched again, with 2.5 times the effort and other random starts, 0 of 263 species and 2 of 32 saddles came out over 4 kJ/mol lower. The largest fall in a barrier was 41 kJ/mol (13%). The reaction enthalpies moved by a mean of 0.1 kJ/mol (0.04%). That leaves out 1 whose repeat hadn't ended.", "products_less_reactants": {"enthalpy_at_298_K_kJ_per_mol": {"ωB97M-V": 101.0, "PBE0-D3(BJ)": 104.1, "r²SCAN-D4": 114.4, "ωB97M(2)": 110.6, "CCSD(T)": 102.8}, "agreement": "The 5 values agree on its sign. They span 13 kJ/mol, or 13% of ωB97M-V's.", "its_parts_kJ_per_mol": {"ωB97M-V electronic energy": 98.2, "spin–orbit shift": -1.2, "PBE0-D3(BJ) zero-point energy": 6.4, "heating to 298 K": -2.4}, "PBE0-D3(BJ)_entropy_at_298_K_J_per_mol_K": 33, "ωB97M-V_Gibbs_energy_at_1_bar_kJ_per_mol": {"298 K": 91, "500 K": 84, "700 K": 77}, "D3(BJ)_dispersion's_part_of_PBE0's_value_kJ_per_mol": 3.8}, "barrier": {"path": "One step, in the reactant's spin, in which one molecule of the co-reactant binds to the centre, and passes a hydrogen to the leaving ligand's donor atom. No other mechanism was searched, and one may be faster. Oxidative addition followed by reductive elimination, a common path on a centre with d electrons to spare, wasn't searched.", "search": "It's the lowest found in 16 tries with the learned potential OrbMol-v2, refined in PBE0-D3(BJ). It was followed downhill to both sides in PBE0-D3(BJ) too.", "check_against_measurements": "This kind of step is unchecked, as the check had no such case. A check on 9 measured activation energies (of β-hydride elimination from alkyls of B, Al and Ga, and of the decay of SiH4, Si2H6 and GeH4) missed its marks, as only 5 gave a saddle in PBE0. With ωB97M-V added for such saddles, 9 of the same cases give one, and ωB97M-V is off by a mean of 10 kJ/mol (6.3%), and most on Si2H6, whose saddle lies under its products. Its changes between like molecules are 83% off, and too few are clear for a verdict.", "notes": ["In enthalpy the saddle lies below the separate products, so parting those takes more than this barrier."], "from_the_separate_reactants_to_the_saddle_without_tunnelling": {"enthalpy_at_298_K_kJ_per_mol": {"ωB97M-V": 33.1, "PBE0-D3(BJ)": 37.1, "r²SCAN-D4": 48.1, "ωB97M(2)": 35.7, "CCSD(T)": 41.2}, "agreement": "The 5 values agree on its sign. They span 15 kJ/mol, or 45% of ωB97M-V's.", "its_parts_kJ_per_mol": {"ωB97M-V electronic energy": 30.5, "spin–orbit shift": -0.5, "PBE0-D3(BJ) zero-point energy": 8.9, "heating to 298 K": -5.8}, "PBE0-D3(BJ)_entropy_at_298_K_J_per_mol_K": -107, "ωB97M-V_Gibbs_energy_at_1_bar_kJ_per_mol": {"298 K": 65, "500 K": 87, "700 K": 110}, "D3(BJ)_dispersion's_part_of_PBE0's_value_kJ_per_mol": -4.0}, "saddle_in_PBE0-D3(BJ)": {"imaginary_wavenumber_cm⁻¹": 522, "breaking": [{"bond": "H–H", "length_Å": 1.786, "order": 0.06}, {"bond": "Ir–Cl", "length_Å": 2.465, "order": 0.26}], "forming": [{"bond": "Cl–H", "length_Å": 1.315, "order": 0.82}, {"bond": "Ir–H", "length_Å": 1.667, "order": 0.53}], "moving_hydrogen's_intrinsic_charge_e": 0.27, "centre's_intrinsic_charge_e": 0.25, "atoms_Å": "Ir 0.000 0.000 0.000; Cl 1.506 1.669 -1.013; C 1.315 -1.099 0.821; O 2.079 -1.777 1.324; C -1.376 -1.017 0.586; O -2.257 -1.648 0.948; H -1.147 0.969 -0.723; H 0.247 1.938 -1.277"}}, "rates": {"method": "Transition-state theory for this one path, with no tunnelling or recrossing, for a free precursor molecule in 100 Pa of the co-reactant. It's capped where the step or its reverse would outrun the collisions of hard spheres 5 Å across. Oxidative addition followed by reductive elimination, a common path on a centre with d electrons to spare, wasn't searched. It's the forward rate alone, in the high-pressure limit, so a small molecule at a reactor's pressure can be far slower, and a surface far faster. The rates aren't checked against measurements, and an error of 10 kJ/mol changes one 8-fold at 300 °C. The methods share their entropies, whose error can be tenfold too, and isn't in the spread.", "200 °C": {"log10_of_the_rate_per_s": {"ωB97M-V": -2.5, "PBE0-D3(BJ)": -2.9, "r²SCAN-D4": -4.0, "ωB97M(2)": -3.6, "CCSD(T)": -2.7}, "spread_across_methods_in_powers_of_ten": 1.5, "in_ωB97M-V": {"set_by": "the products' parting", "ΔH_kJ_per_mol": 99, "log10_of_the_prefactor_of_exp(−ΔH/RT)_per_s": 8.5}}, "300 °C": {"log10_of_the_rate_per_s": {"ωB97M-V": -0.6, "PBE0-D3(BJ)": -0.9, "r²SCAN-D4": -1.8, "ωB97M(2)": -1.5, "CCSD(T)": -0.8}, "spread_across_methods_in_powers_of_ten": 1.2, "in_ωB97M-V": {"set_by": "the products' parting", "ΔH_kJ_per_mol": 99, "log10_of_the_prefactor_of_exp(−ΔH/RT)_per_s": 8.4}}, "400 °C": {"log10_of_the_rate_per_s": {"ωB97M-V": 0.7, "PBE0-D3(BJ)": 0.5, "r²SCAN-D4": -0.3, "ωB97M(2)": 0.0, "CCSD(T)": 0.6}, "spread_across_methods_in_powers_of_ten": 1.0, "in_ωB97M-V": {"set_by": "the products' parting", "ΔH_kJ_per_mol": 98, "log10_of_the_prefactor_of_exp(−ΔH/RT)_per_s": 8.3}}}, "species": [{"species": "IrCl(CO)2", "name": "dicarbonylchloroiridium", "formula": "C2ClIrO2", "spin": "singlet", "spins_tried": ["singlet", "triplet"], "starts_relaxed": {"by the learned potential": 22, "by DFT, until clearly higher": 10}, "in_PBE0-D3(BJ)": {"bonds_to_the_centre": [{"ligand": "Cl", "count": 1, "distances_Å": {"Ir–Cl": 2.21}, "bond_order": 0.61, "relaxed_force_constant_N_per_m": 282, "ligand's_intrinsic_charge_e": -0.46}, {"ligand": "CO", "count": 2, "distances_Å": {"Ir–C": 1.811}, "bond_order": 1.22, "relaxed_force_constant_N_per_m": 369, "ligand's_intrinsic_charge_e": 0.0}], "angles_degrees": {"C–Ir–C": [83], "C–Ir–Cl": [138]}, "centre's_charge_e": {"intrinsic": 0.45, "Bader": 0.64}, "dipole_moment_D": 0.87, "highest_filled_level_eV": -7.91, "orbital_gap_eV": 4.7, "zero_point_energy_kJ_per_mol": 49.3, "entropy_at_298_K_J_per_mol_K": 354, "strongest_harmonic_infrared_bands_[cm⁻¹,km/mol]": [[398, 46], [584, 34], [685, 12], [2108, 1020], [2178, 627]], "atoms_Å": "Ir 0.000 0.000 0.000; Cl 0.476 1.300 -1.723; C 0.823 -0.638 1.482; O 1.398 -1.006 2.397; C -1.405 -0.955 0.631; O -2.326 -1.535 0.974"}}, {"species": "H2", "name": "hydrogen", "formula": "H2", "smiles": "[H][H]", "spin": "singlet"}, {"species": "IrH(CO)2", "name": "dicarbonylhydridoiridium", "formula": "C2HIrO2", "spin": "singlet", "spins_tried": ["singlet", "triplet"], "starts_relaxed": {"by the learned potential": 22, "by DFT, until clearly higher": 12}, "in_PBE0-D3(BJ)": {"bonds_to_the_centre": [{"ligand": "H", "count": 1, "distances_Å": {"Ir–H": 1.532}, "bond_order": 0.92, "relaxed_force_constant_N_per_m": 354, "ligand's_intrinsic_charge_e": 0.03}, {"ligand": "CO", "count": 2, "distances_Å": {"Ir–C": 1.883}, "bond_order": 0.99, "relaxed_force_constant_N_per_m": 315, "ligand's_intrinsic_charge_e": -0.09}], "angles_degrees": {"C–Ir–C": [151], "C–Ir–H": [86]}, "centre's_charge_e": {"intrinsic": 0.15, "Bader": 0.32}, "dipole_moment_D": 1.38, "highest_filled_level_eV": -6.93, "orbital_gap_eV": 3.9, "zero_point_energy_kJ_per_mol": 64.1, "entropy_at_298_K_J_per_mol_K": 331, "strongest_harmonic_infrared_bands_[cm⁻¹,km/mol]": [[225, 9], [449, 90], [621, 12], [2084, 2052], [2175, 106]], "atoms_Å": "Ir 0.000 0.000 0.000; H 0.226 -1.398 -0.582; C -1.836 -0.409 -0.095; O -2.920 -0.657 -0.347; C 1.637 0.451 -0.815; O 2.534 0.694 -1.476"}}, {"species": "HCl", "name": "hydrogen chloride", "formula": "HCl", "smiles": "Cl", "spin": "singlet"}], "run_times": ["search over shapes, conformers and spins, with the learned potential OrbMol-v2, 4 runs (2 to 6 atoms): 9 to 39 s each on 4 vCPUs (AMD EPYC).", "PBE0-D3(BJ) relaxations and vibrations, in the DFT code, 4 runs (2 to 6 atoms): 3 to 2,175 s each on 4 vCPUs (AMD EPYC).", "single points in four functionals, with PBE0's charges and bond orders, in the DFT code, 5 runs (2 to 8 atoms): 8 to 159 s each on 4 vCPUs (AMD EPYC).", "PBE0 single points without and with spin–orbit coupling, in the DFT code, 5 runs (2 to 8 atoms): 3 to 9 s each on 4 vCPUs (AMD EPYC).", "CCSD(T) in a triple-zeta basis, and MP2 in a quadruple-zeta one, in the DFT code, 2 runs (6 to 8 atoms): 54 to 71 s each on 16 vCPUs (AMD EPYC).", "CCSD(T) in a triple-zeta basis, and MP2 in a quadruple-zeta one, in the DFT code, 2 runs (2 atoms): 3 s each on 4 vCPUs (AMD EPYC).", "CCSD(T) in a triple-zeta basis, and MP2 in a quadruple-zeta one, in the DFT code (6 atoms): 34 s on 8 vCPUs (AMD EPYC).", "search for the saddle point, with the learned potential OrbMol-v2 (8 atoms): 112 s on 4 vCPUs (AMD EPYC).", "PBE0-D3(BJ) saddle search and vibrations, in the DFT code (8 atoms): 573 s on 4 vCPUs (AMD EPYC)."]}